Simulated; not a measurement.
{"formula": "LaIn4", "space_group": "Imma", "property": "plasma frequency and Fermi velocity", "method": {"name": "r²SCAN", "program": "The DFT code and BoltzTraP2 26.3.1", "known_error": "In our tests on 28 metals, its plasma frequencies missed the measured ones by 13% in the median and were mostly too high, most of all in the magnets Fe and FeSn, at 1.7 and 2.6 times the measured."}, "notes": ["BoltzTraP2 interpolated the bands from 2428 irreducible k-points. The sums over the Fermi surface are at 300 K, without spin–orbit coupling. The plasma frequency is Drude's, unscreened. All electrons are taken to have one mean free path λ, which isn't calculated. Correlations that make electrons heavier are left out."], "values": {"plasma_frequency_eV": 3.84, "rms_fermi_velocity_1e5_m_per_s": 5.77, "resistivity_times_mean_free_path_1e-16_ohm_m2": 21.1, "lowest_plasma_frequency_eV": 3.55, "highest_plasma_frequency_eV": 4.3, "resistivity_times_mean_free_path_along_best_axis_1e-16_ohm_m2": 17.4, "resistivity_times_mean_free_path_along_worst_axis_1e-16_ohm_m2": 23.8}, "structure": {"cell": {"a": 4.91, "b": 7.006, "c": 15.539}, "sites": [["La", "4e", 0, 0.25, 0.3878], ["In", "4a", 0, 0, 0], ["In", "4e", 0, 0.25, 0.6047], ["In", "8h", 0, 0.0308, 0.8025]], "relaxed_in": "r²SCAN", "starting_structure": "a calculated one, made by putting other elements into a structure from the Materials Project or the Crystallography Open Database and relaxing it with the learned potential PET-OMat"}, "ground_state": {"method": "r²SCAN", "program": "dft", "energy_above_hull_meV_per_atom": 6, "magnetic_order": "none"}, "notes_on_the_results": {"notes": ["The plasma frequency is 4.30 eV along a, 3.63 along c and 3.55 along b, with a root mean square of 3.84. On their own k-mesh, these sums have 0.45 states per eV and atom at the Fermi level.", "The resistivity times λ is 17.4 × 10⁻¹⁶ Ω m² along a, 23.5 along c and 23.8 along b, with a harmonic mean of 21.1."]}, "run_times": {"this_property": ["r²SCAN single point with band energies, 9 runs (10 atoms, 200 k-points): from 9 s (bands at 65 k-points) to 85 s (bands at 2,428 k-points) on 16 vCPUs (AMD EPYC), summing to 4.2 min.", "BoltzTraP2, band interpolation and Boltzmann transport, 5 runs (10 atoms, 5 bands): from 4 s (65 irreducible k-points) to 41 s (2,428 irreducible k-points) on 4 vCPUs (AMD EPYC), summing to 62 s.", "Together these used 72 vCPU-minutes."]}}